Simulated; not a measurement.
{"formula": "Ta2Co2InSb", "space_group": "I-42d", "property": "effective masses", "method": {"name": "r²SCAN without spin–orbit coupling or phonons, as the bare bands' conductivity masses, averaged over each edge's carriers at 300 K", "program": "The DFT code and BoltzTraP2 26.3.1", "known_error": "We have no test on the edges of a gap that may lie between d levels, whose masses depend strongly on the functional."}, "notes": ["A carrier's mass is the harmonic mean over directions.", "The distance to the next band is the least at one k-point, among the states within 0.1 eV of the edge.", "Spin–orbit coupling on its heavy atoms can change the masses markedly.", "Spin–orbit coupling splits a degenerate valence top, and can make the holes' density-of-states mass lighter.", "The remaining notes are on the crystal's structure and ground state.", "r²SCAN puts the magnetic metals Cr, Fe and Co too low in energy beside many of their compounds, so one that has been made can seem unstable, most of all where that element is among its competing phases.", "In an intermetallic compound, boride, carbide or silicide of a transition metal, the gap in r²SCAN can be too wide as well as too narrow."], "structure": {"cell": {"a": 5.913, "c": 11.835}, "sites": [["Ta", "8c", 0, 0, 0.2469], ["Co", "8d", 0.2622, 0.25, 0.125], ["In", "4a", 0, 0, 0], ["Sb", "4b", 0, 0, 0.5]], "relaxed_in": "r²SCAN", "starting_structure": "a calculated one from the Open Quantum Materials Database"}, "values": {"electron_mass_mₑ": 1.2, "electron_masses_by_direction_mₑ": {"in the ab plane": 1.2, "along c": 1.3}, "electron_density_of_states_mass_mₑ": 1.9, "effective_density_of_conduction_states_at_300_K_per_cm3": 6.6e+19, "conduction_bottom_at": "Γ", "distance_to_the_next_conduction_band_eV": 0.0, "hole_mass_mₑ": 0.69, "hole_masses_by_direction_mₑ": {"in the ab plane": 0.51, "along c": 2.3}, "hole_density_of_states_mass_mₑ": 1.3, "effective_density_of_valence_states_at_300_K_per_cm3": 3.7e+19, "valence_top_at": "Γ", "distance_to_the_next_valence_band_eV": 0.0}, "ground_state": {"method": "r²SCAN", "program": "dft", "energy_above_hull_meV_per_atom": 17, "magnetic_order": "none"}, "notes_on_the_results": {"notes": ["Two bands meet at the valence top."]}, "run_times": {"this_property": ["r²SCAN single point with band energies (12 atoms, 147 k-points, bands at 30 k-points): 26 s on 4 vCPUs (AMD EPYC).", "r²SCAN single point with band energies, 5 runs (12 atoms, 147 k-points): from 25 s (bands at 110 k-points) to 38 s (bands at 320 k-points) on 16 vCPUs (AMD EPYC), summing to 2.5 min.", "BoltzTraP2, band interpolation and Boltzmann transport (12 atoms, 10 bands, 501 irreducible k-points): 14 s on 4 vCPUs (Intel Xeon).", "Together these used 43 vCPU-minutes."]}}